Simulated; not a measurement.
{"title": "HI turning OH into H₂O, on hydroxylated wurtzite ZnO(0001), with 5.6 bridging OH per nm²", "sort": "an anion's removal by an acid", "process": "chemical etching, by neutral molecules or atoms in a vacuum, with no ions, light or solvent", "equation": "*Zn + *OH + HI(g) → *Zn–I + H₂O(g)", "notation": "A star marks an atom that is bound to the rest of the solid, a dot a dangling bond, and (g) one molecule or atom in the gas.", "surface": "hydroxylated wurtzite ZnO(0001), with 5.6 bridging OH per nm².", "molecules": ["HI, hydrogen iodide"], "series": [{"series": "A molecule parts over two of the surface's atoms (the proton's relay: none; the surface: hydroxylated wurtzite ZnO(0001), with 5.6 bridging OH per nm²; the atoms to which its halves are drawn: Zn and OH)", "what_changes": "the etchant", "here": "HI"}, {"series": "A molecule parts over two of the surface's atoms (the etchant: HI; the proton's relay: none; the atoms to which its halves are drawn: a cation and OH)", "what_changes": "the surface and its site", "here": "hydroxylated wurtzite ZnO(0001), with 5.6 bridging OH per nm²; Zn and OH"}], "method": {"slab": "The slab was cut from the bulk crystal, with 4 bilayers, of which the lowest 2 are held. It has one OH for every two top Zn, at places that were sought with the learned potential PET-MAD and ranked in r²SCAN+rVV10. Its back has H on half of the O, which fills its bands. For this record DFT relaxed all but the 54 held atoms of the slab's 114 (Zn₄₈H₁₂O₅₄), in a periodic cell of 11.17 by 11.17 Å at 120° (1.08 nm²) that is 27.5 Å high. The cell's sides and the held atoms' places were set beforehand, with our DFT code, another plane-wave PAW code.", "dft": "Plane-wave PAW DFT in VASP 6.6.1, with a cutoff of 500 eV, the Γ point alone, Gaussian smearing of 0.01 eV and a dipole correction. Each gas is one molecule in a box, at the same cutoff. The PAW datasets are VASP's H_GW, I, O_GW_new and Zn_GW, whose projectors are applied in real space on slabs. Structures were converged on r²SCAN+rVV10's own forces, to 0.03 eV/Å unless a doubt says otherwise, by our optimiser, in which a learned potential only chooses the next point. Each energy is then a single point from a fresh start, with its total moment held at a whole number. Where a closed shell on a slab had orbitals that polarise easily, or a narrow gap, a start with opposed moments was tried too, and a triplet if that won, if the gap was narrow or, in r²SCAN+rVV10, if one atom had filled and empty levels close together. A molecule with a small gap was tried at other total moments. Other methods began from r²SCAN+rVV10's moments, and on a slab kept an open shell's total. The lowest state is given, and that search can miss a lower one. The values in HSE06-D3(BJ), rev-vdW-DF2 and RPBE are such single points on r²SCAN+rVV10's structures, and not those methods' own minima or saddles. RPBE has no dispersion term, so can put a state that dispersion binds, as it does a large adsorbed molecule, far too high. Short launches in RPBE start each run, seed its spins, and print the charges of r²SCAN+rVV10's orbitals, which they then hold still. Their energies and forces, of which VASP can warn, aren't used. HSE06's exact exchange is on VASP's coarser grid (PRECFOCK = Fast), which by an estimate puts about 1% of such cases off by 0.02 to 0.05 eV, or over 10% of a small value.", "search": "Paths were searched with the potential PET-MAD (PET-MAD-S 1.6, learned from r²SCAN without spin), with D3(BJ) added. From 5 choices of reacting atoms it relaxed 240 poses with the bonds half made, tried to climb from 9 of them to saddles, and drove the bonds from 30 other starts, and found 27 paths, repeats included. The choices were of these sorts: over two bonded atoms; over two atoms that aren't bonded. One of the lowest paths was then tried in DFT. A lower path, or another reaction altogether, may exist. Any barrier between the gas and the path's start wasn't searched for in DFT. Beside those counts, a second search from 28 new starts, with another learned potential, offered DFT one further path. The lowest product was also sought by a second search, from new starts.", "zero_point_terms": "They are harmonic, from the vibrations of 17 atoms at and around the reacting bonds, with all the others held. DFT's are from central differences of 0.03 Å, which soften the turning of an X–H, so that a free H₂'s or HF's reads up to about 200i cm⁻¹. "}, "known_errors": ["This sort of step hasn't been checked against measurements. Where 17 saddles from the same search were set against experiments, mostly for small molecules on silicon and metals, r²SCAN+rVV10's energy from the gas was off by 0.38 eV on average (70% of their mean size), and too low in 16. These checks, and any counts of repeated searches, are from calculations in our DFT code, another code. The quickest 26 of 28 steps that were searched afresh in both codes had the same sort of outcome, though in one a search found only a part of the path. Their r²SCAN+rVV10 barriers and other energies differed by a mean 0.018 eV (under 2%), and by at most 0.05 eV but for two reaction energies (0.13 and 0.28 eV), whose searches probably found different products. The other 2 weren't compared.", "In a random 44 steps with a whole barrier, a harder search from another seed moved that by a mean 0.04 eV (3%), and lowered no highest saddle by over 0.05 eV, but in two it found only a barrier 0.3 or 0.5 eV (5 or 48%) higher. Of eight with a partial or stray path, it lowered one by 1.05 eV (75% of those barriers' mean). Of 11 with no barrier, it gave a saddle in one. ", "Energies are electronic ones, extrapolated to no smearing, with no zero-point, thermal or entropy terms and no spin–orbit coupling. They hold for this slab and coverage, and the slab's size wasn't varied for this case."], "doubts": ["The slab is undoped, so the field of the crystal's spontaneous polarisation isn't screened by carriers."], "reacting_bonds": {"mechanism_searched": "The molecule's I goes to Zn. Its H goes to OH, which leaves as H₂O.", "site_and_mechanism": "over two bonded atoms", "bonds_to_form": ["Zn91–I115", "O105–H116"], "bonds_to_break": ["I115–H116"], "bonds_free_to_break_or_stay": ["O105–Zn91", "O105–Zn94", "O105–Zn99"]}, "outcome": "No barrier was found along this path. DFT followed it downhill to the reacted state. It starts 0.15 eV below the reactants apart, with the gas's nearest atom 2.6 Å from one of the surface's. The step's largest rise is from the path's end to the products apart.", "values": [{"quantity": "barrier from the path's start to its end", "definition": "No saddle was found, in r²SCAN+rVV10. The other methods didn't test that.", "eV": {"r²SCAN+rVV10": 0.0}}, {"quantity": "largest rise", "definition": "Each method's own largest rise from one state to a later one, between the reactants and the products, among the states that it calculated. In r²SCAN+rVV10 it's from the path's end to the products apart. In r²SCAN+rVV10 its surface after the step lies 0.20 eV above the lowest product found, so a better way to the gas may need up to that much less.", "eV": {"r²SCAN+rVV10": 1.16, "HSE06-D3(BJ)": 1.1, "rev-vdW-DF2": 1.02, "RPBE": 0.59}, "agreement": "The slab's 3 methods with dispersion span 0.14 eV, or 12% of r²SCAN+rVV10's value.", "zero_point_term_to_add_eV": {"r²SCAN+rVV10": -0.11}}, {"quantity": "reaction energy", "definition": "The energy of the products apart less that of the reactants apart. It's negative where the step releases energy. The surface after was relaxed from this path's end, and may not be in its lowest form.", "eV": {"r²SCAN+rVV10": -1.39, "HSE06-D3(BJ)": -1.69, "rev-vdW-DF2": -1.33, "RPBE": -1.2}, "agreement": "The slab's 3 methods with dispersion agree on the sign, and span 0.36 eV, or 26% of r²SCAN+rVV10's value. RPBE, without dispersion, has the same sign as r²SCAN+rVV10.", "zero_point_term_to_add_eV": {"r²SCAN+rVV10": 0.11}}, {"quantity": "reaction energy to the lowest product found", "definition": "The same equation's energy, to the lowest product of a separate search over sites and conformers, which a learned potential proposed and DFT relaxed. No path to that product was calculated. This case's series take this value. Its route or site: over two bonded atoms. In it Zn92 is bonded to O85, O80, O83 and O106; Zn95 is bonded to O88, O81, O83 and O107; Zn97 is bonded to O79, O85, O88 and I115; I115 is bonded to Zn97.", "eV": {"r²SCAN+rVV10": -1.59, "HSE06-D3(BJ)": -1.9, "rev-vdW-DF2": -1.53, "RPBE": -1.46}, "agreement": "The slab's 3 methods with dispersion agree on the sign, and span 0.37 eV, or 23% of r²SCAN+rVV10's value. RPBE, without dispersion, has the same sign as r²SCAN+rVV10."}, {"quantity": "reaction energy before anything leaves", "definition": "The energy of the path's end less that of the reactants apart.", "eV": {"r²SCAN+rVV10": -2.55, "HSE06-D3(BJ)": -2.79, "rev-vdW-DF2": -2.34, "RPBE": -1.79}, "agreement": "The slab's 3 methods with dispersion agree on the sign, and span 0.45 eV, or 18% of r²SCAN+rVV10's value. RPBE, without dispersion, has the same sign as r²SCAN+rVV10.", "zero_point_term_to_add_eV": {"r²SCAN+rVV10": 0.21}}, {"quantity": "desorption energy of what leaves", "definition": "The energy of the products apart less that of the path's end. It includes the surface's relaxation afterwards, and no barrier to it was searched for. In r²SCAN+rVV10 its surface after the step lies 0.20 eV above the lowest product found, so a better way to the gas may need up to that much less.", "eV": {"r²SCAN+rVV10": 1.16, "HSE06-D3(BJ)": 1.1, "rev-vdW-DF2": 1.02, "RPBE": 0.59}, "agreement": "The slab's 3 methods with dispersion agree on the sign, and span 0.14 eV, or 12% of r²SCAN+rVV10's value. RPBE, without dispersion, has the same sign as r²SCAN+rVV10.", "zero_point_term_to_add_eV": {"r²SCAN+rVV10": -0.11}}], "states": {"about": "All of these are r²SCAN+rVV10's, unless a key names another method. An atom's number is its place in the cell, and a bonded neighbour is any atom within about 1.3 times the sum of the covalent radii, which at a saddle can be a mere contact. Energies count from the surface before the step, with any arriving gas far away. Stiff vibrations are the harmonic ones above 1300 cm⁻¹, of the atoms around the reacting bonds alone. A slab's gap and edges are those of the whole thin slab at its k-points, surface states and underside included, so they aren't the material's own. Where a molecule has no bound empty level, its LUMO is a state of its box. The dipole is the whole cell's, and is positive where its positive end is on top. Bader's charges are from VASP's smooth valence density, in basins that critic2 found, and in tests lay up to 0.23 e from those of our DFT code (about 6% of Si's, and 10% of H's). ", "in_order": [{"state": "the surface before the step", "is": "a minimum", "lengths_Å": {"O105–Zn91": 2.2, "O105–Zn94": 2.2, "O105–Zn99": 2.1}, "stiff_vibrations_per_cm": [3815, 3816, 3816], "bonded_neighbours_Å": {"Zn91": "O87 1.98, O82 2.05, O79 2.06, O105 2.20, O108 2.21", "Zn94": "O90 1.98, O80 2.05, O82 2.06, O105 2.20, O106 2.21", "Zn99": "O87 1.94, O90 1.94, O81 1.95, O105 2.10", "O105": "H111 0.96, Zn99 2.10, Zn94 2.20, Zn91 2.20"}, "bader_charges_e": {"Zn91": 1.32, "Zn94": 1.32, "Zn99": 1.26, "O105": -1.3}, "gap_eV": {"r²SCAN+rVV10": 1.53, "HSE06-D3(BJ)": 2.83}, "band_edges_from_the_vacuum_eV": {"r²SCAN+rVV10": {"highest_filled": -4.23, "lowest_empty": -2.7}, "HSE06-D3(BJ)": {"highest_filled": -5.01, "lowest_empty": -2.18}}, "dipole_e_Å": 0.34}, {"state": "the arriving gas", "is": "a molecule of HI", "lengths_Å": {"I115–H116": 1.61}, "stiff_vibrations_per_cm": [2345], "bonded_neighbours_Å": {"I115": "H116 1.61", "H116": "I115 1.61"}, "bader_charges_e": {"I115": 0.04, "H116": -0.04}, "homo_lumo_gap_eV": {"r²SCAN+rVV10": 5.61, "HSE06-D3(BJ)": 6.2}}, {"state": "the path's start", "is": "no minimum, but the point from which DFT's free relaxation began, as the potential's search placed it", "energy_eV": -0.15, "lengths_Å": {"Zn91–I115": 5.24, "O105–H116": 3.05, "I115–H116": 1.62, "O105–Zn91": 2.23, "O105–Zn94": 2.21, "O105–Zn99": 2.11}}, {"state": "the path's end", "is": "a minimum", "energy_eV": -2.55, "lengths_Å": {"Zn91–I115": 2.75, "O105–H116": 0.97, "I115–H116": 3.05, "O105–Zn91": 3.52, "O105–Zn94": 3.32, "O105–Zn99": 2.09}, "stiff_vibrations_per_cm": [1654, 2788, 3670, 3787, 3812], "bonded_neighbours_Å": {"Zn91": "O87 2.00, O79 2.00, O82 2.10, O108 2.26, I115 2.75", "Zn94": "O90 1.96, O82 1.97, O80 1.99, O106 2.13", "Zn99": "O81 1.92, O87 1.93, O90 1.95, O105 2.09", "O105": "H116 0.97, H111 1.02, Zn99 2.09", "I115": "Zn91 2.75, Zn100 3.09", "H116": "O105 0.97"}, "bader_charges_e": {"Zn91": 1.23, "Zn94": 1.28, "Zn99": 1.27, "O105": -1.33, "I115": -0.62, "H116": 0.64}, "gap_eV": {"r²SCAN+rVV10": 1.61, "HSE06-D3(BJ)": 2.91}, "dipole_e_Å": -0.3, "other_bonds_since_the_reactants": "Zn100–I115 formed, and Zn92–O106 parted"}, {"state": "the surface after the step", "is": "a minimum", "lengths_Å": {"Zn91–I115": 2.78}, "stiff_vibrations_per_cm": [3814, 3816], "bonded_neighbours_Å": {"Zn91": "O79 2.01, O87 2.01, O82 2.09, O108 2.21, I115 2.78", "Zn94": "O82 1.96, O90 1.98, O80 1.99, O106 2.10", "Zn99": "O81 1.87, O87 1.89, O90 1.89", "I115": "Zn91 2.78, Zn100 2.93"}, "bader_charges_e": {"Zn91": 1.24, "Zn94": 1.28, "Zn99": 1.21, "I115": -0.61}, "gap_eV": {"r²SCAN+rVV10": 1.6, "HSE06-D3(BJ)": 2.89}, "band_edges_from_the_vacuum_eV": {"r²SCAN+rVV10": {"highest_filled": -5.25, "lowest_empty": -3.65}, "HSE06-D3(BJ)": {"highest_filled": -6.1, "lowest_empty": -3.2}}, "dipole_e_Å": -0.27, "other_bonds_since_the_reactants": "Zn100–I115 formed"}, {"state": "the leaving gas", "is": "a molecule of H₂O", "lengths_Å": {"O105–H116": 0.96}, "stiff_vibrations_per_cm": [1635, 3780, 3884], "bonded_neighbours_Å": {"O105": "H116 0.96, H111 0.96", "H116": "O105 0.96"}, "bader_charges_e": {"O105": -1.23, "H116": 0.62}, "homo_lumo_gap_eV": {"r²SCAN+rVV10": 7.2, "HSE06-D3(BJ)": 7.96}}]}, "structures": {"about": "Positions in Å of the reacting groups and the atoms that hold them, with the vacuum along +z. The minima and saddles are r²SCAN+rVV10's. The slab is periodic in its plane, so two bonded atoms may be printed a cell apart.", "the path's start": "O79 1.80 -0.04 14.98; O80 1.80 6.42 14.98; O81 -3.79 3.19 14.98; O82 1.79 3.19 14.99; O87 -1.04 1.59 14.62; O90 -1.05 4.81 14.62; Zn91 0.68 1.57 15.59; Zn94 0.67 4.81 15.59; Zn99 -1.86 3.20 15.32; Zn100 3.71 3.19 15.33; O105 -0.31 3.21 16.75; O106 -0.31 6.43 16.71; O108 -0.29 -0.03 16.72; H111 -0.52 3.24 17.68; I115 1.77 2.16 20.68; H116 1.46 2.64 19.17", "the path's end": "O79 1.84 -0.16 14.93; O80 1.79 6.53 14.98; O81 -3.85 3.21 14.87; O82 1.72 3.24 14.93; O87 -0.92 1.62 14.73; O90 -1.05 4.72 14.59; Zn91 0.87 1.45 15.61; Zn94 0.74 4.88 15.39; Zn99 -1.97 3.15 15.27; Zn100 3.64 3.14 15.50; O105 -1.53 3.40 17.30; O106 -0.53 5.74 16.87; O108 -0.31 -0.14 16.71; H111 -1.13 4.34 17.30; I115 2.12 2.10 17.97; H116 -0.82 2.82 17.62"}, "run_times": ["search for the step's paths with the learned potential PET-MAD and D3(BJ), 2 runs (116 atoms): 1,428 to 2,030 s each on 16 vCPUs (AMD EPYC).", "starts for a second search with the learned potential PET-MAD and D3(BJ), 2 runs (116 atoms): 231 to 370 s each on 8 vCPUs (AMD EPYC, Intel Xeon).", "searches for saddles and their ends with a learned potential, and not DFT, 2 runs (116 atoms): 26 to 59 s each on one shared H100.", "single points on a second search's paths with the learned potential PET-MAD and D3(BJ), 2 runs (116 atoms): 98 to 107 s each on 4 vCPUs (AMD EPYC).", "r²SCAN+rVV10 relaxation in VASP, with the learned potential PET-MAD choosing the steps, 7 runs (113 to 114 atoms): 610 to 1,779 s each on 32 vCPUs (AMD EPYC, Intel Xeon).", "r²SCAN+rVV10 single point in VASP, after a rough start in RPBE, 9 runs (113 to 116 atoms): 499 to 988 s each on 32 vCPUs (AMD EPYC, Intel Xeon).", "r²SCAN+rVV10 relaxation of a molecule in VASP, with the learned potential PET-MAD choosing the steps, 3 runs (2 to 3 atoms): 52 to 60 s each on 8 vCPUs (AMD EPYC).", "r²SCAN+rVV10 single point of a molecule in VASP, after a rough start in RPBE, 3 runs (2 to 3 atoms): 88 to 125 s each on 8 vCPUs (AMD EPYC).", "r²SCAN+rVV10 search for saddles and their ends in VASP, with the learned potential PET-MAD choosing the steps, 2 runs (116 atoms): 4,774 to 86,745 s each on 32 vCPUs (AMD EPYC).", "search for the lowest product with the learned potential PET-MAD and D3(BJ) (116 atoms): 219 s on 16 vCPUs (AMD EPYC).", "first guesses at the step's saddles with the learned potential PET-MAD and D3(BJ) (116 atoms): 422 s on 16 vCPUs (AMD EPYC).", "relaxations with a learned potential, and not DFT (113 atoms): 15 s on one shared H100.", "checks of the proposed structures with the learned potential PET-MAD and D3(BJ) (116 atoms): 36 s on 8 vCPUs (AMD EPYC).", "relaxations with the learned potential PET-MAD and D3(BJ) (113 atoms): 49 s on 8 vCPUs (AMD EPYC).", "rev-vdW-DF2 single point of a molecule in VASP, after a rough start in RPBE, 3 runs (2 to 3 atoms): 32 to 33 s each on 8 vCPUs (AMD EPYC, Intel Xeon).", "RPBE single point of a molecule in VASP, after a rough start in RPBE, 3 runs (2 to 3 atoms): 17 to 19 s each on 8 vCPUs (AMD EPYC, Intel Xeon).", "HSE06-D3(BJ) single point of a molecule in VASP, after a rough start in RPBE, 3 runs (2 to 3 atoms): 25 to 28 s each on 8 vCPUs (AMD EPYC, Intel Xeon).", "rev-vdW-DF2 single point in VASP, after a rough start in RPBE, 4 runs (113 to 116 atoms): 613 to 2,332 s each on 16 vCPUs (Intel Xeon).", "RPBE single point in VASP, after a rough start in RPBE, 4 runs (113 to 116 atoms): 490 to 683 s each on 16 vCPUs (AMD EPYC, Intel Xeon).", "HSE06-D3(BJ) single point in VASP, after a rough start in RPBE, 4 runs (113 to 116 atoms): 683 to 1,755 s each on 32 vCPUs (AMD EPYC, Intel Xeon).", "r²SCAN+rVV10 force constants by finite differences in VASP, 5 runs (113 to 116 atoms): 15,273 to 19,667 s each on 32 vCPUs (AMD EPYC, Intel Xeon).", "r²SCAN+rVV10 force constants by finite differences in VASP, 3 runs (2 to 3 atoms): 300 to 417 s each on 8 vCPUs (AMD EPYC, Intel Xeon)."]}